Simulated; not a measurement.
{"formula": "Cr3Ru", "space_group": "P4/mmm", "property": "magnetic ground state among collinear orders", "method": {"name": "r²SCAN", "program": "dft", "known_error": "On metals of V to Ni other than oxides and halides in our tests, it told rightly whether a magnet has a net moment or is an antiferromagnet in 82 of 96, made strong magnets' net moments 14% too large on average, and gave moments to 13 of 22 that have no magnetic order. Its competing phases and elements may have used any of our builds. Put on one zero, their energies agreed within 0.13 meV per atom in nine of ten, but about one magnetic run in fifty ended in another state."}, "notes": ["The moments are spins alone, and a site's is that within a sphere whose radius is about 0.4 of its atom's shortest bond.", "A label such as Cr1 counts that element's sites, in the structure's order.", "The polarisation is averaged over about 0.1 eV.", "Moments that are too large can reverse the polarisation's sign, as they do in iron.", "r²SCAN puts the magnetic metals Cr, Fe and Co too low in energy beside many of their compounds, so one that has been made can seem unstable, most of all where that element is among its competing phases.", "In our tests r²SCAN made most magnetic metals' net moments too large, a few by over half. A weak moment can be several times too large, and even a large one may not be real."], "caution": "Some of these results are doubtful; see the notes after them.", "structure": {"cell": {"a": 2.927, "c": 6.054}, "sites": [["Cr", "1a", 0, 0, 0], ["Cr", "2h", 0.5, 0.5, 0.2391], ["Ru", "1b", 0, 0, 0.5]], "relaxed_in": "r²SCAN", "starting_structure": "a calculated one from the Alexandria database"}, "values": {"magnetic_order": "ferrimagnetic", "kind_of_order_is_decided_in_this_method": true, "net_moment_μB_per_formula_unit": 1.97, "magnetisation_T": 0.44, "site_moments_μB": {"Cr1": -2.32, "Cr2": 2.28, "Ru": -0.32}, "spin_polarisation_at_fermi_level_percent": 79, "list_of_orders": [{"order": "the ground state's order (spins opposed in all of the Cr1–Cr2 pairs at 2.53 Å, none of the Cr2–Cr2 pairs at 2.90 Å, none at 2.93 Å and none at 3.17 Å)", "energy_meV_per_magnetic_atom": 0}, {"order": "spins opposed in all of the Cr1–Cr2 pairs at 2.53 Å, none of the Cr2–Cr2 pairs at 2.90 Å, none at 2.93 Å and all at 3.17 Å", "energy_meV_per_magnetic_atom": 84}, {"order": "spins opposed in none of the Cr2–Cr2 pairs at 2.90 Å, all at 2.93 Å and none at 3.17 Å (1.4 μB on only 2/3 of the Cr)", "energy_meV_per_magnetic_atom": 273}]}, "ground_state": {"method": "r²SCAN", "program": "dft", "energy_above_hull_meV_per_atom": 122}, "notes_on_the_results": {"notes": ["By their coarse meshes of k-points, the list's energies can be several meV off.", "Spins are opposed in all of the Cr1–Cr2 pairs at 2.53 Å and in none of the Cr2–Cr2 pairs at 2.90 Å.", "This is the lowest state found from 16 collinear starts. The list's distances and energies, per Cr, are from rougher runs with fewer k-points, on the structure relaxed from parallel spins. Some spins of a parallel start turned over by themselves, so there is no relaxed parallel state to compare with. The list leaves out further states, from +278 up."]}}